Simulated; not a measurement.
{"material": "amorphous Al₃₈La₃₇Si₂₅ oxide", "family": "silicate glasses and oxynitrides", "design": {"base": "Si", "second": "La", "second_percent": 37, "third": "Al", "third_percent": 38, "fourth": null, "fourth_percent": 0, "nitrogen": 0}, "nominal_atomic_percent": {"Al": 14.48, "La": 14.1, "O": 61.9, "Si": 9.52}, "method": "One cell of this glass, which learned potentials quenched from the melt and DFT then relaxed. One cell's values scatter about the glass's. Springs kept the hot anions from pairing. So fast a quench leaves more disorder than a real glass has, and the composition may really crystallise or unmix. VASP then calculated the cells in r²SCAN+rVV10 at one k-point, without spin. A cell counts as relaxed if no force is over 0.15 eV/Å. A learned potential proposes how the ions follow a strain or a field, and directions in which it slides are pinned. That can leave one cell's modulus a fifth too high. The moduli are Voigt's averages, an upper bound. Neighbours are counted within 1.32 times the cation's usual distance to its three nearest anions, and their means are over the cations. The mean bond length averages each kind of bond's median. The formation energy is from the elements' crystals and molecules, whose runs had their own cutoff and k-meshes, with no correction. The electrons' responses are plain r²SCAN's. The spectrum is of independent electrons on a finer mesh, with the empty bands raised by HSE06's shift. Tauc's line is fitted where α is 30,000 to 200,000 per cm, and no gap is given where it ends well below the cells' lowest transitions. The index is at 633 nm, from ε∞ in a finite field, with that spectrum's dispersion.", "check_against_measurements": {"summary": "Against measurements on dense films and bulk glasses of oxides and oxynitrides, this method's mean error, and its root-mean-square error in a change, were: density 1% low and 5% (45 cases); Young's modulus 18% low and 21% (29 cases); index 1% high and 3% (34 cases); dielectric constant κ 3% low and 37% (76 cases); Tauc gap 13% low and 23% (31 cases, and 1 with no value). Over amorphous materials of all sorts, they were 1% high and 2% for 50 bond lengths, and 1% high and 13% for 53 coordination numbers. No formation energy or thermal conductivity was compared.", "properties": {"density": {"bar": "met", "least_change_taken_as_resolved": "12%"}, "Young's modulus": {"bar": "missed, with an error in a change of 21% (23% among films), against a bar of 11% and 64% for predicting no change", "least_change_taken_as_resolved": "26%"}, "refractive index": {"bar": "missed, with an error in a change of 4.1% among films, against a bar of 3.5% and 19% for predicting no change", "least_change_taken_as_resolved": "7%"}, "dielectric constant κ": {"bar": "missed, with an error in a change of 37% (45% among films), against a bar of 15% and 90% for predicting no change", "least_change_taken_as_resolved": "45%"}, "Tauc gap": {"bar": "missed, with an error in a change of 23%, against a bar of 9% and 39% for predicting no change", "least_change_taken_as_resolved": "26%"}, "mean bond length": {"bar": "missed, with an error in a change of 2.7% among films, against a bar of 2% and 22% for predicting no change", "least_change_taken_as_resolved": "4%"}, "mean coordination number": {"bar": "missed, with an error in a change of 13% (15% among films), against a bar of 10% and 69% for predicting no change", "least_change_taken_as_resolved": "17%"}}}, "atoms_in_the_cell": {"Al": 15, "La": 13, "O": 60, "Si": 9}, "density_g_per_cm3": 4.257, "youngs_modulus_gpa": 88.91, "mean_coordination": 5.189, "mean_bond_length_angstrom": 2.122, "formation_energy_ev_per_atom": -3.397, "static_dielectric_constant": 12.631, "refractive_index": 1.772, "tauc_gap_ev": 6.263, "bulk_modulus_gpa": 77.844, "shear_modulus_gpa": 33.944, "electronic_dielectric_constant": 3.083, "hse06_gap_between_levels_at_gamma_ev": 5.582, "failures": [], "structure_from_the_learned_potential": {"cubic_cell_side_angstrom": 11.022, "positions_angstrom": {"Al": [[6.763, 1.085, 3.808], [6.217, 0.471, 8.897], [6.446, 4.194, 4.829], [0.535, 3.56, 8.947], [1.92, 0.303, 1.235], [8.684, 4.173, 10.148], [3.199, 7.975, 9.369], [7.089, 7.959, 2.216], [2.719, 9.97, 7.176], [1.835, 5.739, 10.579], [8.551, 7.259, 10.835], [2.28, 5.49, 2.418], [7.469, 9.896, 0.047], [9.58, 1.845, 4.934], [7.704, 1.729, 0.814]], "La": [[3.604, 2.578, 9.079], [4.944, 6.503, 7.213], [9.125, 1.245, 8.273], [10.062, 10.402, 2.48], [10.781, 3.031, 1.614], [0.904, 7.207, 5.323], [4.473, 2.555, 2.2], [1.665, 2.447, 4.587], [9.005, 5.578, 7.027], [3.059, 8.538, 2.148], [10.754, 8.654, 9.012], [7.788, 9.279, 6.012], [5.383, 5.39, 0.023]], "O": [[8.423, 8.823, 10.037], [5.803, 10.799, 4.576], [3.473, 9.518, 4.146], [5.133, 4.915, 2.401], [4.54, 3.182, 0.018], [7.368, 0.591, 10.369], [3.578, 1.161, 3.932], [7.907, 9.478, 1.718], [7.201, 7.295, 6.831], [8.81, 5.888, 9.785], [9.296, 1.2, 1.311], [1.616, 7.239, 9.699], [3.724, 0.075, 1.186], [10.244, 9.246, 4.676], [1.191, 9.765, 1.557], [10.415, 2.885, 3.833], [1.284, 9.531, 6.217], [6.037, 2.64, 4.239], [2.144, 3.782, 2.563], [9.177, 2.499, 6.472], [3.713, 0.057, 6.306], [7.192, 6.906, 0.817], [8.414, 0.691, 4.267], [5.374, 5.641, 4.855], [8.087, 7.414, 3.544], [1.035, 1.25, 2.369], [3.272, 6.445, 3.546], [7.919, 4.774, 4.177], [5.445, 7.567, 2.802], [3.309, 9.144, 10.675], [9.64, 5.564, 2.362], [0.004, 0.699, 5.215], [7.923, 3.619, 8.664], [2.734, 3.408, 6.938], [6.673, 4.236, 6.565], [2.535, 6.149, 6.946], [0.421, 5.36, 0.582], [1.801, 1.139, 10.693], [1.368, 4.777, 5.141], [5.761, 9.577, 0.209], [4.619, 0.244, 9.593], [10.066, 7.624, 0.733], [9.867, 10.246, 7.073], [7.206, 10.659, 7.771], [1.956, 4.21, 9.744], [5.94, 2.034, 8.136], [4.464, 6.801, 9.504], [0.951, 6.81, 2.613], [6.543, 1.29, 2.043], [10.189, 3.308, 9.985], [2.995, 6.034, 0.865], [0.373, 4.59, 7.55], [0.826, 1.883, 8.433], [5.328, 4.469, 8.694], [7.782, 3.447, 0.416], [9.904, 6.198, 4.934], [3.563, 8.577, 7.756], [1.816, 10.471, 8.615], [10.42, 7.385, 7.245], [10.579, 10.977, 9.762]], "Si": [[8.842, 5.991, 3.75], [10.76, 6.445, 1.57], [4.387, 10.323, 10.904], [0.987, 0.585, 9.409], [4.149, 10.877, 4.733], [1.823, 4.718, 6.7], [6.456, 3.558, 7.997], [10.888, 10.217, 5.804], [4.88, 6.149, 3.41]]}}, "structure_relaxed_by_dft": {"cubic_cell_side_angstrom": 11.012, "positions_angstrom": {"Al": [[6.75, 1.075, 3.795], [6.206, 0.448, 8.871], [6.431, 4.191, 4.823], [0.544, 3.553, 8.949], [1.913, 0.305, 1.233], [8.677, 4.178, 10.132], [3.209, 7.957, 9.364], [7.067, 7.975, 2.225], [2.734, 9.946, 7.184], [1.862, 5.734, 10.572], [8.525, 7.259, 10.824], [2.273, 5.486, 2.429], [7.461, 9.906, 0.054], [9.564, 1.852, 4.925], [7.673, 1.753, 0.797]], "La": [[3.608, 2.564, 9.081], [4.968, 6.445, 7.246], [9.107, 1.233, 8.261], [10.061, 10.424, 2.478], [10.79, 3.033, 1.594], [0.921, 7.206, 5.301], [4.454, 2.554, 2.206], [1.645, 2.452, 4.584], [9.021, 5.516, 6.989], [3.039, 8.523, 2.121], [10.733, 8.625, 9.018], [7.805, 9.223, 6.006], [5.417, 5.356, 0.049]], "O": [[8.404, 8.825, 10.033], [5.78, 10.783, 4.544], [3.427, 9.529, 4.099], [5.11, 4.914, 2.422], [4.52, 3.178, 0.032], [7.348, 0.605, 10.35], [3.558, 1.179, 3.93], [7.902, 9.483, 1.726], [7.209, 7.248, 6.822], [8.784, 5.89, 9.772], [9.273, 1.237, 1.29], [1.622, 7.231, 9.686], [3.709, 0.083, 1.184], [10.266, 9.242, 4.648], [1.171, 9.761, 1.543], [10.39, 2.887, 3.813], [1.296, 9.514, 6.222], [6.033, 2.634, 4.232], [2.141, 3.775, 2.574], [9.189, 2.514, 6.47], [3.702, 0.046, 6.29], [7.18, 6.911, 0.834], [8.404, 0.693, 4.263], [5.357, 5.64, 4.868], [8.064, 7.415, 3.551], [1.03, 1.246, 2.374], [3.245, 6.453, 3.564], [7.906, 4.776, 4.179], [5.425, 7.571, 2.81], [3.31, 9.129, 10.666], [9.606, 5.574, 2.332], [0.006, 0.71, 5.21], [7.939, 3.61, 8.646], [2.762, 3.416, 6.948], [6.654, 4.22, 6.556], [2.551, 6.16, 6.934], [0.435, 5.358, 0.578], [1.785, 1.15, 10.691], [1.375, 4.775, 5.143], [5.756, 9.579, 0.223], [4.609, 0.24, 9.576], [10.062, 7.624, 0.703], [9.868, 10.243, 7.062], [7.21, 10.627, 7.758], [1.969, 4.2, 9.743], [5.948, 2.012, 8.119], [4.443, 6.754, 9.534], [0.937, 6.808, 2.616], [6.528, 1.286, 2.03], [10.185, 3.316, 9.989], [3.002, 6.04, 0.886], [0.391, 4.583, 7.55], [0.825, 1.88, 8.422], [5.351, 4.447, 8.712], [7.725, 3.473, 0.388], [9.912, 6.191, 4.904], [3.607, 8.566, 7.763], [1.834, 10.457, 8.618], [10.398, 7.368, 7.238], [10.566, 10.959, 9.755]], "Si": [[8.829, 5.991, 3.738], [10.748, 6.446, 1.553], [4.379, 10.32, 10.896], [0.987, 0.579, 9.398], [4.127, 10.868, 4.712], [1.842, 4.722, 6.702], [6.467, 3.532, 7.989], [10.896, 10.211, 5.797], [4.855, 6.159, 3.426]]}}, "run_times": ["melt and quench on the learned potential PET-MAD-S 1.6 (with VASP's single points, to correct its pressure), 6 runs (97 to 100 atoms): 4,461 to 7,065 s each on 4 vCPUs (AMD EPYC, Intel Xeon).", "r²SCAN+rVV10 relaxation in VASP, 6 runs (97 to 100 atoms): 373 to 1,800 s each on 16 vCPUs (AMD EPYC, Intel Xeon).", "r²SCAN response to a field in VASP, 4 runs (97 to 100 atoms): 1,443 to 2,011 s each on 16 vCPUs (AMD EPYC, Intel Xeon).", "r²SCAN+rVV10 force constants in VASP, 4 runs (97 to 100 atoms): 913 to 1,250 s each on 16 vCPUs (AMD EPYC).", "r²SCAN+rVV10 elastic constants in VASP, 6 runs (97 to 100 atoms): 1,211 to 1,778 s each on 16 vCPUs (AMD EPYC, Intel Xeon).", "HSE06 levels in VASP, 4 runs (97 to 100 atoms): 272 to 330 s each on 16 vCPUs (AMD EPYC).", "r²SCAN optical spectrum in VASP, 4 runs (97 to 100 atoms): 713 to 1,124 s each on 16 vCPUs (AMD EPYC, Intel Xeon).", "r²SCAN response to a field in VASP (again, by damped steps, as the Born charges had missed their sum rule) (97 atoms): 2,501 s on 16 vCPUs (AMD EPYC)."]}